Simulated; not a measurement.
{"formula": "Y4COS2", "space_group": "P2/m", "property": "Bader charges", "method": {"name": "r²SCAN, with Bader's analysis of the density", "program": "our DFT code", "known_error": "In our tests on over 100 crystals, our DFT code's and VASP's mean charges of an element differed by 0.01 e in the median, and by about 0.3 e at most, in perchlorates, where our DFT code's match a calculation with all the electrons."}, "notes": ["A Bader charge is not an oxidation state: in a salt it's usually smaller, and in an alloy it also counts how the atoms share the space.", "Our own script averages the atoms' charges, and gives any maximum of the density on a bond between two like atoms of a non-metal or metalloid to those atoms.", "Electrons between the atoms, as in an electride, count as an atom's unless the density has a maximum there."], "values": {"mean_charges_e": {"Y": 1.78, "C": -2.4, "O": -1.58, "S": -1.57}, "mean_basin_volumes_Å3": {"Y": 14.6, "C": 20.1, "O": 15.4, "S": 25.5}}, "structure": {"cell": {"a": 6.327, "b": 3.677, "c": 6.581, "beta": 108.7}, "sites": [["Y", "2m", 0.2538, 0, 0.785], ["Y", "2n", 0.2334, 0.5, 0.2128], ["C", "1a", 0, 0, 0], ["O", "1e", 0.5, 0.5, 0], ["S", "1f", 0, 0.5, 0.5], ["S", "1g", 0.5, 0, 0.5]], "relaxed_in": "r²SCAN", "starting_structure": "a calculated one from the Alexandria database"}, "ground_state": {"method": "r²SCAN", "program": "our DFT code", "energy_above_hull_meV_per_atom": 70, "magnetic_order": "none"}, "run_times": {"this_property": ["Our DFT code, r²SCAN single point with Bader charges (8 atoms, 616 k-points): 10 s on 16 vCPUs (AMD EPYC)."]}}